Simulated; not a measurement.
{"formula": "MgZn2S3", "space_group": "Cmc2_1", "property": "electronic permittivity and Born charges", "method": {"name": "HSE06 perturbation theory, with the ions held, on the structure from r²SCAN", "program": "dft", "known_error": "In our tests of HSE06 on 19 crystals without moments, the electronic permittivity was typically 2% from the measured one, and at worst 35% too low."}, "notes": ["Those differ slightly, which adds to the error of any difference between the runs, and can by itself fail a check.", "The indices and the reflectance, at normal incidence, hold well below the gap and above the vibrations, and the polarisability is by Clausius and Mossotti's relation. A single permittivity is a mean over directions, and the single index and the reflectance follow from the mean electronic permittivity. The principal indices are listed lowest first, and the birefringence is their spread.", "Tensors have x along a and y in the plane of a and b, and a Born tensor is that of the atom at its site's listed position, with a row for each direction of the field. An element's sites are numbered in the structure's order.", "The structure's stability wasn't tested in HSE06.", "The remaining notes are on the crystal's structure and ground state.", "The gap in r²SCAN is typically 20 to 30% too narrow, by our tests."], "caution": "Some of these results are doubtful; see the notes after them.", "values": {"electronic_permittivity": 4.59, "refractive_index": 2.14, "principal_refractive_indices": [2.135, 2.135, 2.158], "birefringence": 0.023, "reflectance_below_the_gap": 0.132, "electronic_polarisability_Å3_per_formula_unit": 16.1, "electronic_permittivity_tensor": [[4.56, 0, 0], [0, 4.56, 0], [0, 0, 4.66]], "born_charges_e": [{"site": "Mg", "mean": 1.97, "tensor": [[1.94, 0, 0], [0, 1.97, -0.07], [0, 0.08, 2.0]]}, {"site": "Zn", "mean": 1.97, "tensor": [[1.95, 0.12, -0.07], [-0.08, 1.93, -0.03], [0.08, 0.04, 2.04]]}, {"site": "S1", "mean": -1.99, "tensor": [[-2.12, 0, 0], [0, -1.92, 0.08], [0, 0.05, -1.93]]}, {"site": "S2", "mean": -1.96, "tensor": [[-1.86, 0.05, 0.09], [0.11, -1.95, 0.04], [0.05, 0.03, -2.08]]}]}, "structure": {"cell": {"a": 11.644, "b": 6.723, "c": 6.317}, "sites": [["Mg", "4a", 0, 0.1704, 0], ["Zn", "8b", 0.1686, 0.3349, 0.4986], ["S", "4a", 0, 0.1779, 0.6125], ["S", "8b", 0.1726, 0.3394, 0.1278]], "relaxed_in": "r²SCAN", "starting_structure": "a calculated one from the Alexandria database"}, "ground_state": {"method": "r²SCAN", "program": "dft", "energy_above_hull_meV_per_atom": 17, "magnetic_order": "none"}, "notes_on_the_results": {"notes": ["The field's k-mesh was a little too coarse. So HSE06's response is corrected by two thirds of the change that r²SCAN shows from that mesh to a converged one, since HSE06's electronic permittivity changed by about that share in our tests. Uncorrected, the mean electronic permittivity is 4.52."]}, "run_times": {"this_property": ["HSE06 single point (12 atoms, 16 k-points): 16 s on 16 vCPUs (AMD EPYC).", "HSE06 DFPT permittivity and Born charges with their ground state (12 atoms, 16 k-points): 8.5 min on 16 vCPUs (AMD EPYC).", "r²SCAN DFPT permittivity and Born charges with their ground state (12 atoms, 16 k-points): 75 s on 4 vCPUs (AMD EPYC).", "r²SCAN DFPT permittivity and Born charges with their ground state (12 atoms, 36 k-points, further k-points of its own for the field's response): 20 s on 16 vCPUs (AMD EPYC).", "Together these used 2.5 vCPU-hours."]}}